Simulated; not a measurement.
{"material": "an amorphous solid of 80.5% In₂O₃, 16.5% SnO₂, 3.1% ZnO by moles", "nominal_atomic_percent": {"In": 35.14, "O": 60.58, "Sn": 3.6, "Zn": 0.67}, "how_its_cells_were_made": "The learned potential PET-MAD-S 1.6 cooled 6 melts of about 101 atoms (starting temperature 3200 to 3500 K) at 70 to 670 K/ps, with its pressure corrected to DFT's, to 45% of their starting temperature, and then to 300 K in a few ps. VASP, in r²SCAN+rVV10 without spin, then relaxed each glass's atoms and volume at 0 K. Springs kept the hot anions from pairing. So fast a quench leaves more disorder than a real glass has, and the composition may really crystallise or unmix.", "cell": "Number 5 of 6. One cell's values scatter about the glass's.", "atoms_in_the_cell": {"In": 36, "O": 62, "Sn": 4}, "structure": {"method": "A learned potential's quench, last relaxed in r²SCAN+rVV10 by our DFT code.", "cubic_cell_side_angstrom": 11.027, "positions_angstrom": {"In": [[9.23, 8.04, 6.32], [7.44, 10.5, 3.87], [9.86, 0.17, 6.52], [4.75, 1.99, 7.96], [10.13, 2.28, 3.58], [4.26, 4.76, 5.46], [0.42, 5.14, 5.52], [1.58, 2.2, 5.85], [9.61, 8.83, 9.6], [10.89, 9.84, 3.59], [3.31, 6.84, 0.01], [4.86, 9.27, 2.02], [8.14, 8.13, 1.91], [4.64, 0.19, 5.13], [5.6, 3.93, 10.7], [10.95, 3.34, 0.28], [6.3, 7.68, 9.74], [2.54, 3.99, 2.83], [7.0, 10.34, 7.74], [2.27, 0.56, 3.05], [0.27, 6.74, 1.51], [1.14, 1.13, 9.05], [7.06, 2.43, 2.26], [7.47, 2.19, 5.54], [5.4, 5.91, 2.34], [8.19, 5.51, 0.47], [8.03, 5.38, 4.54], [2.46, 4.05, 9.03], [3.57, 1.53, 0.24], [1.69, 6.97, 7.79], [5.91, 7.91, 5.61], [1.65, 9.8, 0.28], [1.8, 9.87, 6.32], [6.64, 0.04, 10.86], [9.8, 0.1, 0.64], [3.98, 9.73, 8.72]], "O": [[6.81, 4.13, 5.82], [8.89, 0.8, 4.81], [8.95, 9.18, 3.46], [4.72, 4.25, 7.38], [2.56, 2.41, 7.72], [3.19, 1.52, 4.69], [7.47, 9.37, 5.8], [9.07, 9.68, 7.77], [5.57, 8.62, 7.78], [5.98, 1.03, 6.54], [2.13, 8.9, 8.14], [6.8, 6.84, 3.71], [8.3, 3.45, 3.74], [0.89, 8.24, 2.85], [2.59, 9.58, 4.39], [3.61, 10.82, 6.92], [4.14, 2.89, 9.76], [8.78, 4.44, 8.07], [6.66, 3.08, 8.87], [1.47, 7.78, 0.09], [0.36, 3.39, 2.3], [0.59, 10.91, 1.74], [1.75, 2.66, 10.54], [3.36, 10.57, 1.51], [9.32, 6.32, 2.01], [9.71, 6.28, 5.27], [4.48, 8.55, 10.57], [1.72, 5.87, 2.87], [2.76, 0.05, 9.96], [5.5, 0.23, 9.1], [4.58, 4.39, 3.49], [3.86, 7.5, 2.3], [10.6, 2.51, 9.26], [10.79, 9.41, 5.67], [10.56, 7.41, 8.1], [2.26, 4.13, 5.06], [0.76, 0.58, 7.07], [3.01, 2.21, 2.05], [4.14, 6.88, 5.14], [5.76, 1.78, 0.68], [10.75, 3.18, 5.43], [8.86, 3.67, 10.86], [5.43, 9.56, 4.1], [9.61, 9.01, 0.67], [6.22, 5.64, 9.51], [8.43, 1.44, 7.41], [6.65, 7.08, 0.87], [0.04, 10.52, 10.01], [8.89, 1.3, 2.07], [0.15, 5.36, 10.69], [4.1, 5.1, 0.76], [0.75, 5.0, 7.78], [7.43, 9.38, 9.79], [2.98, 6.03, 9.12], [8.76, 6.77, 9.9], [6.7, 4.35, 1.44], [1.49, 7.0, 5.68], [8.42, 0.88, 10.27], [6.3, 1.27, 3.86], [7.27, 6.61, 6.7], [0.54, 0.77, 4.25], [6.78, 9.97, 1.67]], "Sn": [[8.62, 2.54, 9.1], [2.49, 7.53, 3.93], [10.15, 5.6, 8.94], [6.74, 4.88, 7.71]]}}, "density": {"method": "The volume that VASP's r²SCAN+rVV10 gave after the learned potential's quench.", "known_error": "It was 4% from the measured density (root mean square) in 45 oxide glasses and dense films.", "g_per_cm3": 6.94}, "thermal_conductivity": {"method": "Calculated by the harmonic theory of Allen and Feldman, in r²SCAN+rVV10 without spin, by our plane-wave PAW DFT code. That relaxed the cell's atoms again at its volume, to 0.003 eV/Å, and found its force constants by perturbation theory, at 500 eV and Γ. They were interpolated to 4×4×4 wavevectors, with the long-ranged forces of the Born charges. A mode's diffusivity sums its couplings to the others by the heat flux, and we gave that sum's delta function a Gaussian's standard deviation of 1 meV, which is four spacings of the lower half of the modes. The modes have Bose–Einstein statistics, and the structure is frozen at every temperature. Anharmonicity, the long free paths of sound waves, any electrons' heat and a film's interfaces are left out.", "known_error": "It usually reads low, and it failed its check on films. For about 55 bulk oxide glasses at room temperature, it gave a median 0.8 of the measured value, and 0.65 to 1.1 for eight in ten. About a quarter of those were measured as diffusivities, which we multiplied by our own heat capacities. For 19 oxide and nitride films the median was 0.8 too, but that range was 0.5 to 1.6, and it predicted the changes between one laboratory's films no better than assuming none. In–Zn and In–Ga–Zn oxides read 0.45 to 0.75, and no oxide of Hf or Zr could be checked. Other temperatures are nearly unchecked, and the cold values can be much lower still, as Si₃N₄'s was at 100 K.", "cautions": ["Some of these results are doubtful; see the notes after them."], "at_300_k_w_per_m_k": 0.791, "along_x_y_and_z_at_300_k_w_per_m_k": [0.783, 0.798, 0.791], "by_temperature_w_per_m_k": {"100 K": 0.445, "150 K": 0.582, "200 K": 0.679, "250 K": 0.745, "300 K": 0.791, "400 K": 0.845, "500 K": 0.874, "600 K": 0.891}, "notes_on_the_results": {"cautions": ["In this cell, some interpolated modes away from Γ are imaginary, and are left out."]}}, "dielectric_response": {"method": "Perturbation theory in r²SCAN+rVV10 by our DFT code, on a shifted 2×2×2 mesh, with the ions' part from the harmonic modes at Γ. One soft mode can dominate that part in a cell.", "known_error": "These weren't themselves checked against measurements. In 356 oxide cells both constants were a median 2% above those of a method in VASP, whose static constant erred by about 25% against measured oxides. That one was 1.6 to 1.8 times too high for five of nine films with much La or Zr, and only 0.4 to 0.6 of the four highest measured constants, those of Nb₂O₅, SrTa₂O₆, LaLuO₃ and a bismuth borate.", "electronic_dielectric_constant": 4.56, "static_dielectric_constant": 18.1, "mean_born_charges_e": {"In": 3.27, "O": -2.16, "Sn": 4.03}}, "notes_on_the_results": {"remarks": ["1 of the 6 melts showed Bragg peaks at first, and ended amorphous only when cooled again, faster."]}, "run_times": ["r²SCAN+rVV10 relaxation, perturbation theory with a field and Allen–Feldman sums in our DFT code (102 atoms): 695 s on 16 vCPUs (AMD EPYC)."]}